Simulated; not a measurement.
{"formula": "ScZn2", "space_group": "P6_3/mmc", "property": "surface energy and work function", "of": {"face": "(1 0 -1 1)", "terminations": ["half a plane of ScZn, with Zn at 0.39 Å beneath it as cut", "half a plane of ScZn, with Sc at 0.69 Å beneath it as cut"]}, "method": {"name": "r²SCAN on a slab", "program": "dft", "known_error": "In our r²SCAN tests, work functions were 0.2 eV too low on average and up to 0.7 (37 faces of 16 crystals), and five elements' mean surface energies within 21% of measurement; compounds' are untested."}, "notes": ["The surface stress is rough: in our test on one face of a metal, it went from 0.8 to 1.9 N/m with the mesh and the thickness.", "The cut leaves half of one plane on each side, and a face that ends in a whole plane can have very different values.", "The slab's two sides differ, so its energy and stress are their means, and any pair of numbers is in the order of the terminations.", "The slab is bare and stoichiometric. A learned potential (PET-OMat) chose its cut and starting positions, from which r²SCAN relaxed it, with its middle held. A reconstruction may have been missed, and no other thickness was tried.", "The remaining notes are on the crystal's structure and ground state.", "A real form can lie above another if it is made at high pressure or temperature. DFT can also misrank two forms, as r²SCAN puts rutile above anatase, and hcp Co above bcc."], "structure": {"cell": {"a": 5.217, "c": 8.409}, "sites": [["Sc", "4f", "1/3", "2/3", 0.0617], ["Zn", "2a", 0, 0, 0], ["Zn", "6h", 0.8291, 0.6582, 0.25]], "relaxed_in": "r²SCAN", "starting_structure": "a calculated one from the Materials Project", "slab": {"atoms": 72, "thickness_A": 11.9, "surface_cell": {"a": 9.9, "b": 10.43, "gamma": 105.3}}}, "values": {"mean_surface_energy_J_per_m2": 1.51, "work_function_eV": [3.72, 3.41], "mean_tensile_surface_stress_averaged_over_directions_N_per_m": 1.1, "outer_atoms_move_out_from_slab_middle_A": [{"Sc": -0.17, "Zn": -0.1}, {"Sc": -0.2, "Zn": -0.17}]}, "ground_state": {"method": "r²SCAN", "program": "dft", "energy_above_hull_meV_per_atom": 18, "magnetic_order": "none"}, "notes_on_the_results": {"notes": ["The cut breaks 36.1 Sc–Zn (3.00 to 3.06 Å), 16.1 Zn–Zn (2.54 to 2.68 Å) and 8.0 Sc–Sc (3.17 to 3.19 Å) bonds per nm², for the two new faces together.", "Another cut of this face gives 1.5 J/m², as the mean of its two sides.", "Another cut of this face gives 1.53 J/m².", "The remaining notes are on the crystal's structure and ground state.", "The crystal lies 18 meV per atom above another structure of this formula, one built by analogy with a form of LuZn₂, in space group P6/mmm."]}, "run_times": {"this_property": ["The learned potential PET-OMat, first guess at the structure, which DFT may not use (12 atoms): 15 s on 4 vCPUs (AMD EPYC).", "The learned potential PET-OMat, screening and relaxations of candidate slabs, 3 runs (at most 112 atoms): from 73 s (1 face) to 2.7 min (12 faces) on 16 vCPUs (AMD EPYC), summing to 5.7 min.", "r²SCAN relaxation in a fixed cell, 6 runs (cell with vacuum): from 37 s (24 atoms, 49 k-points, 5 steps) to 3.5 min (72 atoms, 16 k-points, 4 steps) on 16 vCPUs (AMD EPYC), summing to 11 min.", "r²SCAN single point, 10 runs: from 26 s (12 atoms, 1,155 k-points) to 5.3 min (72 atoms, 36 k-points, cell with vacuum) on 16 vCPUs (AMD EPYC), summing to 18 min.", "r²SCAN single point (12 atoms, 968 k-points): 30 s on 4 vCPUs (AMD EPYC).", "Together these used 9.2 vCPU-hours.", "These runs were for 6 cuts of its faces together."]}}